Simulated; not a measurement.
{"formula": "Ca2Au3ZnSn4", "space_group": "P-4m2", "property": "optical response and colour of a metal", "method": {"name": "r²SCAN", "program": "dft", "known_error": "In our tests on 21 metals, its reflectance near 633 nm missed the measured one by 4 percentage points in the median, but by 19 to 28 in copper, TiN and AuAl₂, and in an earlier test by 38 in VN."}, "notes": ["The spectrum is that of independent particles, without local fields or spin–orbit coupling. The free electrons' damping isn't calculated, but taken as 0.1 eV. The transitions between bands are smeared by 0.1 eV, and their lifetimes, which would smooth peaks and dips, are left out.", "A reflectance is a flat surface's at normal incidence, and the colour is that of its mirror reflection in daylight. They and ε are means over polarisations. The film is free-standing and has that mean ε, and the sunlight is AM1.5G. The sphere is far smaller than the wavelength, and a value for a range is a mean over photon energy. The dip is the lowest clear local minimum from 390 to 750 nm, and its place is only rough.", "r²SCAN puts the filled d bands of Au too high, so any transitions from them begin too low, in a true metal by some tenths of an eV.", "The lowest plasmon is taken as the first energy at which ε₁ rises through zero with an ε₂ under 2, or under 5 if that zero is sharp. The strongest peak of energy loss can lie far higher. Over 8 eV ε₁ often grazes zero, so the plasmon can be many eV wide, and another zero could have counted. Its energy hasn't been tested against measurement.", "The remaining notes are on the crystal's structure and ground state.", "r²SCAN puts grey tin, the reference for Sn, about 0.1 eV per atom too far below white tin, the metal (against the real difference in Mehl et al., arXiv:2010.07168). So a metal's formation energy can be about 0.1 eV too high for each Sn atom, as our fit to measured intermetallics also finds, with a wide scatter. That changes its energy above the hull only where elemental Sn is a competing phase."], "values": {"unscreened_plasma_energy_of_free_electrons_eV": 4.48, "least_unscreened_plasma_energy_over_polarisations_eV": 3.1, "polarisation_of_plasmon_and_onset": "across c", "lowest_plasmon_eV": 12.49, "interband_onset_eV": null, "reflectance_percent": {"450 nm": 54, "550 nm": 54, "633 nm": 52, "650 nm": 52}, "permittivity_at_633_nm": {"ε1": 2.7, "ε2": 20}, "dip_in_reflectance": {"wavelength_nm": 620, "reflectance_percent": 52}, "interband_ε2": {"0.5 eV": 63, "0.75 eV": 33, "1 eV": 20, "1.25 eV": 17, "1.5 eV": 20, "2 eV": 20, "3 eV": 17, "5 eV": 5.0}, "colour_CIELAB": {"L*": 78, "a*": -1, "b*": -1, "C*": 2}, "sunlight_absorbed_by_an_opaque_piece_percent": 41, "daylight_through_a_10_nm_film_percent": 21, "width_of_hyperbolic_range_eV": 0.0, "absorption_of_a_small_sphere_in_water_um2_per_um3": {"400 to 700 nm": 14, "700 to 1350 nm": 6.2}, "mean_interband_ε2_from_800_to_2500_nm": 27}, "structure": {"cell": {"a": 4.434, "c": 12.031}, "sites": [["Ca", "2g", 0, 0.5, 0.2417], ["Au", "1a", 0, 0, 0], ["Au", "2g", 0, 0.5, 0.647], ["Zn", "1b", 0.5, 0.5, 0], ["Sn", "1c", 0.5, 0.5, 0.5], ["Sn", "1d", 0, 0, 0.5], ["Sn", "2g", 0, 0.5, 0.8664]], "relaxed_in": "r²SCAN", "starting_structure": "a calculated one from the Alexandria database"}, "ground_state": {"method": "r²SCAN", "program": "dft", "energy_above_hull_meV_per_atom": 55, "magnetic_order": "none"}, "notes_on_the_results": {"notes": ["The free electrons' plasma energy is 4.48 eV (5.0 across c and 3.1 along c). The plasmon is given for light polarised across c, where the crystal conducts best. That polarisation's ε₁ first rises through zero at 1.90 eV, but with an ε₂ of 16 that is too damped to count as a plasmon. The lowest zero that is sharp, or has little loss, is the plasmon at 12.49 eV.", "For light polarised across c, the ε₂ of the transitions between bands is already over 1 at 0.3 eV, the lowest energy that is looked at, so no onset is given. A clear window, in which it stays under 1 just above the plasmon, is looked for only where the plasmon lies under 5 eV.", "At 633 nm, depending on the polarisation, it reflects 49% across c and 56% along c, a contrast of 7 points.", "The absorption of a small sphere of it in water has no strong, clear peak between 0.5 and 5 eV, but rises to 105 μm² per μm³ by 5 eV. The sphere's plasmon needs ε₁ near −3.5 and a small ε₂.", "From 1.10 eV to 1.90 eV, ε₁ is negative for one polarisation and positive for another, and that is the widest of several such stretches. But to count as hyperbolic it has to be larger in size than ε₂ in both, and no such range is 0.05 eV wide. Within that stretch it comes nearest at 1.52 eV, where ε is −7.5 + 21i across c and 19 + 21i along c."]}, "run_times": {"this_property": ["r²SCAN single point with independent-particle optics (10 atoms, 256 k-points, 128-point k-mesh for the optics, 151 bands, k·p interpolation between the k-points): 2.0 min on 4 vCPUs (AMD EPYC)."]}}